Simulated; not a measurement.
{"material": "amorphous Y₀.₆Si₀.₄O₁.₇ on SiGe", "family": "amorphous insulators on silicon, germanium and other cubic channels", "design": {"channel": "SiGe", "host": "Y", "guest": "Si", "share": 0.4, "nitrogen": 0}, "what": "one periodic stack of amorphous Y₀.₆Si₀.₄O₁.₇ and SiGe(001), with two interfaces", "formula": "Y28Ge44O96Si63", "method": "A stack is periodic, with two abrupt interfaces on SiGe(001), and has no native oxide, interlayer, hydrogen or fixed charge. The insulator has just enough extra anions to take the electrons of the faces' cut bonds. The channel is an unstrained, ordered cell of eight atoms, and not a random alloy. The insulator was melted and quenched between the faces by the learned potential PET-MAD, with every mass set to 25 u, under restraints that keep the channel whole, its back bonds free of anions, the anions apart and the film unpolarised. Then r²SCAN relaxed it for up to about eight steps at one k-point, with the channel's inner planes held, and lined up the two sides by the potentials at their atoms. The insulator's edges are medians over 6 cells of the glass alone, which PET-MAD quenched and r²SCAN relaxed. They are from PBE0 with 1/ε∞ of exact exchange, in one snapshot of PET-MAD's zero-point and 300 K vibrations. The channel's edges are HSE06's at r²SCAN's lattice, with the valence edge raised as spin–orbit coupling raises r²SCAN's. The code is our DFT code, but for the channel's lattice and spin–orbit shift and the glass's ε∞, which are VASP's.", "check_against_measurements": {"summary": "This method failed its check, against internal photoemission from one group on 12 channels and photoemission from seven groups on silicon. Between channels, a change in the insulator's conduction edge over the channel's valence edge was 0.68 eV off (root mean square), where 0.5 was allowed and predicting no change gives 0.70. A change of insulator was 0.69 eV off for electrons, against 0.64, and 0.87 for holes, against 0.92. Without silica, both were about twice as far off as predicting no change. Against internal photoemission, the conduction edges of insulators other than silica lay 0.5 eV too low on silicon, on average, and 0.5 eV too high on germanium. Barriers for holes were 0.7 eV too high on average, and Al₂O₃'s and HfO₂'s on silicon 0.9 to 2.3 eV too high. Nine of the alloy channels weren't compared, SiGe among them. The channel's gap, which the barrier for electrons subtracts, is unchecked, as are the density, the permittivity and the bonds.", "properties": {}}, "caveats": ["The potential feels no long-range field, and it sets where the ions near the interface end up, and so the interface's dipole. Melting eight pairs again in r²SCAN moved their mean barriers by up to 0.7 eV, and the standard errors leave that out.", "A stack has a gap if r²SCAN gives it over 0.3 eV at its one k-point. The others are averaged in, and the mean is unsound if they are the majority.", "By our own rule, a cell is partly crystallised if its cations' strongest Bragg peak is over half a perfect crystal's. Glassy ones have 0.15 to 0.4 of it, and some lie between.", "The hybrid's gaps of these glasses can miss those of real films by about 2 eV either way. Silica's is 9.9 eV against a measured 8.9 (Afanas'ev and Stesmans, 2000)."], "this_stack": {"electron_barrier_ev": 2.263, "hole_barrier_ev": 3.762, "r2scan_gap_at_one_k_point_ev": 0.519}, "mean_of_all_stacks": {"electron_barrier_ev": 2.466, "hole_barrier_ev": 3.56, "percent_with_a_gap": 90.0}, "partly_crystallised": false, "strongest_bragg_peak_of_the_cations": 0.179, "mean_atom_of_the_channel_faces": {"bonds_to_insulator_anions": 2.062, "bonds_to_insulator_cations": 0.0, "bonds_along_the_face": 0.0, "share_with_under_four_bonds": 0.062}, "largest_force_left_ev_angstrom": 0.104, "quench_ps": 13.8, "structure_from_learned_potential": {"lattice_angstrom": [[11.106, 0.0, 0.0], [0.0, 11.106, 0.0], [0.0, 0.0, 31.809]], "sites_fractional": [["Si", 0.0717, 0.0156, 0.4624], ["Ge", 0.2693, 0.2484, 0.4455], ["Si", 0.9948, 0.4511, 0.4377], ["Ge", 0.2755, 0.7667, 0.4316], ["Si", 0.5015, 0.9422, 0.463], ["Ge", 0.7707, 0.2583, 0.4306], ["Si", 0.548, 0.5251, 0.4375], ["Ge", 0.7484, 0.7449, 0.4391], ["Si", 0.1344, 0.353, 0.3931], ["Ge", 0.3792, 0.1347, 0.3904], ["Si", 0.1208, 0.8937, 0.3981], ["Ge", 0.398, 0.6227, 0.3925], ["Si", 0.6351, 0.3855, 0.3899], ["Ge", 0.8998, 0.1068, 0.3952], ["Si", 0.6155, 0.8846, 0.3979], ["Ge", 0.8908, 0.6183, 0.3979], ["Si", 0.0017, 0.245, 0.3487], ["Ge", 0.2487, 0.0034, 0.35], ["Si", 0.0072, 0.7536, 0.3533], ["Ge", 0.25, 0.4998, 0.3519], ["Si", 0.5096, 0.2551, 0.3488], ["Ge", 0.7473, 0.004, 0.3519], ["Si", 0.509, 0.7561, 0.3495], ["Ge", 0.7596, 0.5098, 0.3483], ["Si", 0.1223, 0.125, 0.3055], ["Ge", 0.3778, 0.375, 0.3055], ["Si", 0.1223, 0.625, 0.3055], ["Ge", 0.3778, 0.875, 0.3055], ["Si", 0.6223, 0.125, 0.3055], ["Ge", 0.8778, 0.375, 0.3055], ["Si", 0.6223, 0.625, 0.3055], ["Ge", 0.8778, 0.875, 0.3055], ["Si", 0.0027, 0.0, 0.2619], ["Ge", 0.2472, 0.25, 0.2619], ["Si", 0.0027, 0.5, 0.2619], ["Ge", 0.2472, 0.75, 0.2619], ["Si", 0.5027, 0.0, 0.2619], ["Ge", 0.7472, 0.25, 0.2619], ["Si", 0.5027, 0.5, 0.2619], ["Ge", 0.7472, 0.75, 0.2619], ["Si", 0.1223, 0.375, 0.2182], ["Ge", 0.3778, 0.125, 0.2182], ["Si", 0.1223, 0.875, 0.2182], ["Ge", 0.3778, 0.625, 0.2182], ["Si", 0.6223, 0.375, 0.2182], ["Ge", 0.8778, 0.125, 0.2182], ["Si", 0.6223, 0.875, 0.2182], ["Ge", 0.8778, 0.625, 0.2182], ["Si", 0.0027, 0.25, 0.1746], ["Ge", 0.2472, 0.0, 0.1746], ["Si", 0.0027, 0.75, 0.1746], ["Ge", 0.2472, 0.5, 0.1746], ["Si", 0.5027, 0.25, 0.1746], ["Ge", 0.7472, 0.0, 0.1746], ["Si", 0.5027, 0.75, 0.1746], ["Ge", 0.7472, 0.5, 0.1746], ["Si", 0.1223, 0.125, 0.1309], ["Ge", 0.3778, 0.375, 0.1309], ["Si", 0.1223, 0.625, 0.1309], ["Ge", 0.3778, 0.875, 0.1309], ["Si", 0.6223, 0.125, 0.1309], ["Ge", 0.8778, 0.375, 0.1309], ["Si", 0.6223, 0.625, 0.1309], ["Ge", 0.8778, 0.875, 0.1309], ["Si", 0.0021, 0.9995, 0.087], ["Ge", 0.2408, 0.2588, 0.0858], ["Si", 0.0001, 0.5017, 0.0851], ["Ge", 0.2489, 0.7502, 0.0868], ["Si", 0.495, 0.006, 0.0884], ["Ge", 0.7467, 0.253, 0.0848], ["Si", 0.5059, 0.4948, 0.0866], ["Ge", 0.7495, 0.7504, 0.0886], ["Si", 0.1111, 0.3748, 0.0383], ["Ge", 0.3796, 0.1407, 0.0437], ["Si", 0.1246, 0.8786, 0.043], ["Ge", 0.3797, 0.6189, 0.0457], ["Si", 0.6267, 0.3828, 0.0379], ["Ge", 0.8773, 0.1219, 0.0433], ["Si", 0.6131, 0.8711, 0.0502], ["Ge", 0.8846, 0.6401, 0.0422], ["Si", 0.0018, 0.2285, 0.996], ["Ge", 0.2316, 0.0302, 0.0021], ["Si", 0.0217, 0.7486, 0.9961], ["Ge", 0.2255, 0.5314, 0.9999], ["Si", 0.5226, 0.2337, 0.9975], ["Ge", 0.7201, 0.0058, 0.0059], ["Si", 0.5121, 0.7381, 0.006], ["Ge", 0.7394, 0.5452, 0.9954], ["O", 0.6983, 0.135, 0.909], ["O", 0.482, 0.2068, 0.6439], ["O", 0.0386, 0.1478, 0.6376], ["O", 0.4431, 0.9528, 0.5709], ["O", 0.3252, 0.8459, 0.6549], ["O", 0.5904, 0.8739, 0.495], ["Si", 0.3411, 0.5906, 0.7424], ["Si", 0.7273, 0.7959, 0.6169], ["Y", 0.3526, 0.9055, 0.7271], ["O", 0.6198, 0.6573, 0.9825], ["O", 0.4492, 0.5126, 0.7625], ["O", 0.6929, 0.9352, 0.6257], ["O", 0.4539, 0.0678, 0.4849], ["Y", 0.4879, 0.7823, 0.5413], ["O", 0.4571, 0.6547, 0.909], ["O", 0.1702, 0.8288, 0.8893], ["O", 0.4313, 0.3309, 0.5516], ["Si", 0.6571, 0.9951, 0.9132], ["O", 0.6182, 0.1254, 0.9926], ["Si", 0.0493, 0.132, 0.5863], ["O", 0.8246, 0.4848, 0.8224], ["O", 0.9137, 0.6932, 0.8584], ["Si", 0.87, 0.625, 0.8152], ["O", 0.3722, 0.8594, 0.4683], ["O", 0.4208, 0.8154, 0.979], ["Y", 0.5192, 0.1851, 0.7892], ["O", 0.7884, 0.9211, 0.7142], ["O", 0.5002, 0.5355, 0.843], ["Y", 0.1633, 0.9618, 0.6444], ["O", 0.0644, 0.3517, 0.7653], ["Y", 0.6278, 0.2915, 0.694], ["O", 0.0596, 0.2645, 0.5654], ["O", 0.0175, 0.6763, 0.6939], ["O", 0.0975, 0.1197, 0.9826], ["O", 0.9226, 0.1031, 0.7726], ["O", 0.9628, 0.0397, 0.8663], ["Si", 0.6637, 0.9955, 0.7206], ["O", 0.6622, 0.0434, 0.7687], ["Si", 0.8118, 0.4372, 0.6016], ["O", 0.3423, 0.9889, 0.8611], ["O", 0.8348, 0.2763, 0.7132], ["O", 0.5977, 0.7306, 0.6002], ["Y", 0.8973, 0.3954, 0.9044], ["O", 0.8052, 0.3199, 0.573], ["Y", 0.3257, 0.4536, 0.8199], ["O", 0.9969, 0.8922, 0.7925], ["Y", 0.1238, 0.362, 0.6263], ["O", 0.2903, 0.7842, 0.5485], ["O", 0.5181, 0.5492, 0.6487], ["O", 0.6448, 0.3376, 0.7642], ["Si", 0.1677, 0.7356, 0.5687], ["O", 0.842, 0.5095, 0.726], ["O", 0.4994, 0.4398, 0.4736], ["O", 0.9399, 0.5046, 0.6047], ["O", 0.1848, 0.1116, 0.4683], ["O", 0.9725, 0.274, 0.8496], ["Y", 0.2841, 0.9894, 0.5256], ["O", 0.5145, 0.2276, 0.8616], ["O", 0.0957, 0.6445, 0.5372], ["Si", 0.5221, 0.6726, 0.8642], ["Si", 0.374, 0.2022, 0.678], ["O", 0.9636, 0.8153, 0.9552], ["Si", 0.2136, 0.4764, 0.9048], ["O", 0.292, 0.5065, 0.9487], ["O", 0.0705, 0.8388, 0.5802], ["O", 0.2363, 0.5943, 0.7792], ["Si", 0.3745, 0.9081, 0.821], ["O", 0.2871, 0.4528, 0.605], ["O", 0.9842, 0.8998, 0.6572], ["Y", 0.8084, 0.9967, 0.818], ["Y", 0.8714, 0.2995, 0.7845], ["O", 0.5407, 0.9301, 0.7046], ["Y", 0.4942, 0.445, 0.9135], ["Si", 0.659, 0.2321, 0.8736], ["Y", 0.8891, 0.2363, 0.5207], ["O", 0.4555, 0.791, 0.8423], ["O", 0.3166, 0.3747, 0.8871], ["O", 0.9496, 0.0672, 0.485], ["Si", 0.0457, 0.0198, 0.7748], ["O", 0.1545, 0.1495, 0.8899], ["O", 0.6356, 0.6303, 0.4563], ["Y", 0.5115, 0.2611, 0.4966], ["O", 0.2163, 0.5711, 0.8655], ["Si", 0.5746, 0.5795, 0.6045], ["Y", 0.6395, 0.5186, 0.7878], ["Y", 0.4947, 0.9945, 0.6352], ["Y", 0.3371, 0.6432, 0.6529], ["Y", 0.9736, 0.7021, 0.6275], ["O", 0.7749, 0.402, 0.6519], ["O", 0.2779, 0.4985, 0.5229], ["O", 0.1763, 0.6674, 0.614], ["O", 0.8291, 0.7872, 0.5812], ["Y", 0.0774, 0.5308, 0.7343], ["O", 0.8342, 0.7969, 0.4807], ["O", 0.9227, 0.2798, 0.9583], ["O", 0.0673, 0.4775, 0.4816], ["O", 0.7288, 0.9346, 0.9543], ["O", 0.779, 0.7193, 0.6565], ["O", 0.265, 0.5291, 0.7036], ["Y", 0.2019, 0.2271, 0.7505], ["O", 0.2089, 0.6589, 0.4653], ["O", 0.2677, 0.0013, 0.9479], ["Si", 0.1665, 0.5687, 0.5013], ["O", 0.1119, 0.9129, 0.4971], ["O", 0.7095, 0.226, 0.4825], ["Y", 0.077, 0.9696, 0.919], ["O", 0.1232, 0.6488, 0.9837], ["O", 0.0122, 0.4118, 0.6793], ["O", 0.176, 0.0581, 0.5803], ["O", 0.6642, 0.6773, 0.8679], ["O", 0.7237, 0.9172, 0.8761], ["O", 0.4363, 0.9924, 0.7857], ["O", 0.8048, 0.5512, 0.9436], ["O", 0.0805, 0.4404, 0.916], ["O", 0.5136, 0.9881, 0.9158], ["Y", 0.9276, 0.889, 0.5299], ["O", 0.2502, 0.2792, 0.6783], ["Y", 0.3639, 0.8432, 0.9155], ["Si", 0.3638, 0.4539, 0.5618], ["O", 0.8929, 0.3544, 0.4566], ["O", 0.4462, 0.2241, 0.7228], ["Y", 0.355, 0.151, 0.8994], ["O", 0.6821, 0.3652, 0.893], ["O", 0.1391, 0.0264, 0.735], ["O", 0.3885, 0.7137, 0.7225], ["O", 0.3342, 0.2734, 0.7973], ["O", 0.9238, 0.0682, 0.5709], ["O", 0.6793, 0.1068, 0.6863], ["Y", 0.8563, 0.7341, 0.7225], ["Si", 0.872, 0.4032, 0.6922], ["O", 0.4645, 0.2774, 0.9531], ["O", 0.9905, 0.6355, 0.7861], ["O", 0.3284, 0.0612, 0.6775], ["O", 0.7626, 0.6859, 0.7858], ["Si", 0.0527, 0.153, 0.8535], ["O", 0.1216, 0.1098, 0.8089], ["O", 0.7293, 0.1932, 0.8305], ["Y", 0.1259, 0.7349, 0.8298], ["Y", 0.8572, 0.0375, 0.6551], ["Y", 0.7963, 0.7432, 0.9119], ["O", 0.466, 0.5708, 0.568], ["O", 0.6978, 0.5224, 0.5882], ["O", 0.2666, 0.8432, 0.7955]]}, "structure_after_r2scan": {"lattice_angstrom": [[11.106, 0.0, 0.0], [0.0, 11.106, 0.0], [0.0, 0.0, 31.809]], "sites_fractional": [["Si", 0.0729, 0.9984, 0.4646], ["Ge", 0.2558, 0.2434, 0.4509], ["Si", 0.9944, 0.445, 0.4373], ["Ge", 0.2778, 0.7614, 0.4336], ["Si", 0.5002, 0.9348, 0.4663], ["Ge", 0.775, 0.2497, 0.428], ["Si", 0.5437, 0.5165, 0.4356], ["Ge", 0.7443, 0.7336, 0.4396], ["Si", 0.1332, 0.3497, 0.3913], ["Ge", 0.3529, 0.1577, 0.3885], ["Si", 0.1217, 0.8871, 0.401], ["Ge", 0.3967, 0.6218, 0.3924], ["Si", 0.6373, 0.3798, 0.3899], ["Ge", 0.902, 0.0977, 0.393], ["Si", 0.6159, 0.8787, 0.399], ["Ge", 0.8898, 0.6129, 0.3976], ["Si", 0.9971, 0.2431, 0.3477], ["Ge", 0.2455, 0.9995, 0.3511], ["Si", 0.0064, 0.752, 0.3535], ["Ge", 0.2496, 0.4991, 0.3514], ["Si", 0.5079, 0.2548, 0.3489], ["Ge", 0.744, 0.0017, 0.3512], ["Si", 0.5084, 0.7544, 0.3494], ["Ge", 0.7578, 0.5065, 0.3477], ["Si", 0.1223, 0.125, 0.3055], ["Ge", 0.3778, 0.375, 0.3055], ["Si", 0.1223, 0.625, 0.3055], ["Ge", 0.3778, 0.875, 0.3055], ["Si", 0.6223, 0.125, 0.3055], ["Ge", 0.8778, 0.375, 0.3055], ["Si", 0.6223, 0.625, 0.3055], ["Ge", 0.8778, 0.875, 0.3055], ["Si", 0.0027, 0.0, 0.2619], ["Ge", 0.2472, 0.25, 0.2619], ["Si", 0.0027, 0.5, 0.2619], ["Ge", 0.2472, 0.75, 0.2619], ["Si", 0.5027, 0.0, 0.2619], ["Ge", 0.7472, 0.25, 0.2619], ["Si", 0.5027, 0.5, 0.2619], ["Ge", 0.7472, 0.75, 0.2619], ["Si", 0.1223, 0.375, 0.2182], ["Ge", 0.3778, 0.125, 0.2182], ["Si", 0.1223, 0.875, 0.2182], ["Ge", 0.3778, 0.625, 0.2182], ["Si", 0.6223, 0.375, 0.2182], ["Ge", 0.8778, 0.125, 0.2182], ["Si", 0.6223, 0.875, 0.2182], ["Ge", 0.8778, 0.625, 0.2182], ["Si", 0.0027, 0.25, 0.1746], ["Ge", 0.2472, 0.0, 0.1746], ["Si", 0.0027, 0.75, 0.1746], ["Ge", 0.2472, 0.5, 0.1746], ["Si", 0.5027, 0.25, 0.1746], ["Ge", 0.7472, 0.0, 0.1746], ["Si", 0.5027, 0.75, 0.1746], ["Ge", 0.7472, 0.5, 0.1746], ["Si", 0.1223, 0.125, 0.1309], ["Ge", 0.3778, 0.375, 0.1309], ["Si", 0.1223, 0.625, 0.1309], ["Ge", 0.3778, 0.875, 0.1309], ["Si", 0.6223, 0.125, 0.1309], ["Ge", 0.8778, 0.375, 0.1309], ["Si", 0.6223, 0.625, 0.1309], ["Ge", 0.8778, 0.875, 0.1309], ["Si", 0.0008, 0.9989, 0.0871], ["Ge", 0.2414, 0.2564, 0.0855], ["Si", 0.9991, 0.5001, 0.0853], ["Ge", 0.2486, 0.7497, 0.0865], ["Si", 0.4948, 0.0041, 0.0881], ["Ge", 0.7458, 0.2517, 0.0848], ["Si", 0.5036, 0.4949, 0.0865], ["Ge", 0.749, 0.75, 0.0887], ["Si", 0.1077, 0.37, 0.0383], ["Ge", 0.3753, 0.1333, 0.0422], ["Si", 0.1194, 0.8741, 0.0425], ["Ge", 0.3774, 0.617, 0.0445], ["Si", 0.6211, 0.3776, 0.0375], ["Ge", 0.8735, 0.1173, 0.0428], ["Si", 0.6107, 0.8671, 0.0495], ["Ge", 0.8795, 0.6344, 0.0419], ["Si", 0.999, 0.2222, 0.9957], ["Ge", 0.2256, 0.0227, 0.0007], ["Si", 0.0168, 0.7405, 0.9964], ["Ge", 0.2209, 0.5248, 0.0005], ["Si", 0.5191, 0.2265, 0.9969], ["Ge", 0.7158, 0.0008, 0.0053], ["Si", 0.5124, 0.7334, 0.0045], ["Ge", 0.7343, 0.5361, 0.9955], ["O", 0.6908, 0.1205, 0.9063], ["O", 0.4641, 0.1901, 0.6432], ["O", 0.9947, 0.1029, 0.6381], ["O", 0.4363, 0.9423, 0.5744], ["O", 0.2645, 0.8042, 0.661], ["O", 0.585, 0.8656, 0.4994], ["Si", 0.3217, 0.5524, 0.741], ["Si", 0.7215, 0.7873, 0.6216], ["Y", 0.3206, 0.8684, 0.7254], ["O", 0.6197, 0.6523, 0.9805], ["O", 0.4331, 0.4762, 0.7598], ["O", 0.6916, 0.9273, 0.6318], ["O", 0.456, 0.0652, 0.4847], ["Y", 0.4781, 0.7723, 0.5442], ["O", 0.4429, 0.6351, 0.9052], ["O", 0.16, 0.8075, 0.8887], ["O", 0.4299, 0.3281, 0.5498], ["Si", 0.6482, 0.9815, 0.9124], ["O", 0.6173, 0.1212, 0.9903], ["Si", 0.0294, 0.1152, 0.5886], ["O", 0.8075, 0.4606, 0.8202], ["O", 0.9001, 0.6662, 0.8574], ["Si", 0.8549, 0.5998, 0.8136], ["O", 0.3695, 0.854, 0.4721], ["O", 0.4229, 0.8059, 0.9754], ["Y", 0.4942, 0.1624, 0.7878], ["O", 0.7538, 0.898, 0.7234], ["O", 0.4964, 0.5216, 0.8383], ["Y", 0.1309, 0.9441, 0.6492], ["O", 0.049, 0.3125, 0.7632], ["Y", 0.5988, 0.2687, 0.6923], ["O", 0.0438, 0.2534, 0.5722], ["O", 0.0017, 0.6345, 0.6937], ["O", 0.0969, 0.1168, 0.9812], ["O", 0.9027, 0.0763, 0.7672], ["O", 0.9509, 0.0133, 0.8638], ["Si", 0.6229, 0.9597, 0.7269], ["O", 0.622, 0.0051, 0.7753], ["Si", 0.7945, 0.4176, 0.6006], ["O", 0.3292, 0.9699, 0.8597], ["O", 0.8165, 0.2213, 0.7041], ["O", 0.5896, 0.7248, 0.6042], ["Y", 0.8877, 0.3765, 0.9035], ["O", 0.785, 0.3089, 0.5681], ["Y", 0.3192, 0.4294, 0.8206], ["O", 0.9739, 0.8649, 0.7843], ["Y", 0.1121, 0.3749, 0.6223], ["O", 0.2804, 0.7712, 0.5574], ["O", 0.5088, 0.539, 0.6517], ["O", 0.6228, 0.3077, 0.76], ["Si", 0.1545, 0.7184, 0.5739], ["O", 0.8309, 0.4385, 0.7308], ["O", 0.4879, 0.4309, 0.4709], ["O", 0.9237, 0.4842, 0.6041], ["O", 0.1823, 0.0995, 0.4716], ["O", 0.9582, 0.2494, 0.8472], ["Y", 0.2754, 0.982, 0.5317], ["O", 0.5041, 0.2098, 0.8589], ["O", 0.0807, 0.6556, 0.5347], ["Si", 0.5117, 0.6569, 0.861], ["Si", 0.347, 0.1766, 0.6741], ["O", 0.9567, 0.8019, 0.9546], ["Si", 0.207, 0.4578, 0.9055], ["O", 0.2825, 0.4933, 0.9489], ["O", 0.0617, 0.82, 0.5915], ["O", 0.2194, 0.5553, 0.7785], ["Si", 0.3524, 0.8888, 0.8189], ["O", 0.2972, 0.4333, 0.6093], ["O", 0.9602, 0.8752, 0.6757], ["Y", 0.7873, 0.9738, 0.8163], ["Y", 0.8569, 0.2762, 0.7818], ["O", 0.5114, 0.8884, 0.7057], ["Y", 0.4918, 0.4314, 0.9127], ["Si", 0.6489, 0.2151, 0.8705], ["Y", 0.8822, 0.2174, 0.5189], ["O", 0.4447, 0.7762, 0.8391], ["O", 0.3113, 0.3575, 0.8881], ["O", 0.9444, 0.0496, 0.4799], ["Si", 0.027, 0.9959, 0.7709], ["O", 0.143, 0.1282, 0.8864], ["O", 0.6316, 0.6198, 0.456], ["Y", 0.5178, 0.2566, 0.4966], ["O", 0.2096, 0.5501, 0.8653], ["Si", 0.5661, 0.5738, 0.6081], ["Y", 0.6288, 0.4945, 0.7807], ["Y", 0.4963, 0.9855, 0.6378], ["Y", 0.317, 0.6155, 0.6535], ["Y", 0.9538, 0.6741, 0.6302], ["O", 0.7591, 0.3743, 0.6503], ["O", 0.258, 0.4943, 0.5304], ["O", 0.1518, 0.6167, 0.6112], ["O", 0.8202, 0.7768, 0.5846], ["Y", 0.0562, 0.4919, 0.7346], ["O", 0.828, 0.7819, 0.4825], ["O", 0.9161, 0.2669, 0.9578], ["O", 0.062, 0.4804, 0.4813], ["O", 0.72, 0.9252, 0.9539], ["O", 0.7701, 0.7068, 0.6603], ["O", 0.245, 0.4913, 0.7022], ["Y", 0.1947, 0.198, 0.7495], ["O", 0.224, 0.6493, 0.4687], ["O", 0.2583, 0.9869, 0.9464], ["Si", 0.1592, 0.5693, 0.5031], ["O", 0.1097, 0.9023, 0.5023], ["O", 0.7104, 0.2167, 0.4798], ["Y", 0.0686, 0.9503, 0.918], ["O", 0.1195, 0.6423, 0.9834], ["O", 0.9956, 0.3743, 0.677], ["O", 0.16, 0.0466, 0.584], ["O", 0.6522, 0.6656, 0.8691], ["O", 0.7135, 0.9004, 0.8759], ["O", 0.3938, 0.9781, 0.7813], ["O", 0.7952, 0.5326, 0.9429], ["O", 0.0726, 0.42, 0.9141], ["O", 0.5042, 0.9772, 0.9135], ["Y", 0.9231, 0.8688, 0.5316], ["O", 0.2199, 0.2446, 0.6713], ["Y", 0.3566, 0.827, 0.9136], ["Si", 0.3602, 0.4463, 0.5641], ["O", 0.8953, 0.3459, 0.4552], ["O", 0.4074, 0.2055, 0.7209], ["Y", 0.3452, 0.1337, 0.8981], ["O", 0.672, 0.3482, 0.89], ["O", 0.1249, 0.0021, 0.7321], ["O", 0.3664, 0.678, 0.7227], ["O", 0.3151, 0.2478, 0.7997], ["O", 0.9194, 0.0566, 0.5615], ["O", 0.6316, 0.0771, 0.6943], ["Y", 0.8792, 0.747, 0.7273], ["Si", 0.8577, 0.3549, 0.6896], ["O", 0.4607, 0.267, 0.952], ["O", 0.9781, 0.6093, 0.7853], ["O", 0.3181, 0.0307, 0.6731], ["O", 0.7524, 0.6615, 0.7829], ["Si", 0.0382, 0.1283, 0.8512], ["O", 0.1017, 0.081, 0.8058], ["O", 0.7182, 0.1733, 0.8275], ["Y", 0.1136, 0.7021, 0.8321], ["Y", 0.8369, 0.0275, 0.6747], ["Y", 0.7861, 0.7255, 0.9122], ["O", 0.4584, 0.5656, 0.5707], ["O", 0.6862, 0.5134, 0.5905], ["O", 0.2455, 0.8128, 0.7964]]}, "definitions": "The barrier for holes is the channel's valence edge less the insulator's, and that for electrons is the insulator's conduction edge less the channel's. By our own rule, the glass's valence edge passes over one filled level for every 20 anions, which in oxides usually puts it 0.2 to 0.7 eV under the highest, and with nitrogen can put it further. Its conduction edge passes over up to as many empty levels that are spread over fewer than ten atoms.", "run_times": ["r²SCAN and HSE06 on the channel's crystal in our DFT code (8 atoms): 40 s on 16 vCPUs (AMD EPYC).", "melt, quench and vibrations of the glass with PET-MAD, 6 runs (108 atoms): 786 to 2,354 s each on 4 vCPUs (AMD EPYC, Intel Xeon).", "r²SCAN relaxation of the glass in our DFT code, 6 runs (108 atoms): 112 to 362 s each on 16 vCPUs (AMD EPYC, Intel Xeon).", "levels of the glass in our DFT code, once with HSE06 and twice with dielectric-dependent PBE0, 6 runs (108 atoms): 221 to 355 s each on 16 vCPUs (AMD EPYC, Intel Xeon).", "melt and quench of the insulator on the channel with PET-MAD, 10 runs (231 atoms): 892 to 1,309 s each on 16 vCPUs (AMD EPYC).", "r²SCAN relaxation of the stack in our DFT code, 10 runs (231 atoms): 173 to 556 s each on 16 vCPUs (AMD EPYC, Intel Xeon)."]}